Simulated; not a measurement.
{"formula": "CaY2Au2", "space_group": "P4/mbm", "property": "orbital make-up of the electronic states", "method": {"name": "r²SCAN, with Löwdin's projections of the states", "program": "our DFT code", "known_error": "In our tests on 61 crystals, our DFT code and VASP agreed within 0.05 eV on a centre and 1 point on a share nine times in ten, but another choice of orbitals often changes a share by 10 to 60% of itself, and typically moves a centre by 0.1 eV, or by 0.3 for an early metal's d and 0.7 for a metal's p."}, "notes": ["Our DFT code projects the states on free atoms' orbitals, made orthogonal by Löwdin's method, and our own script averages over energy, so counts and shares are approximate.", "A shell's centre is the mean energy of the middle 80% of its filled states, over all its element's atoms, and its marks are the means around their 10% and 90% points. Its count includes its share of the bonds, so a formally empty shell has one too.", "Energies are from the Fermi level, and states are counted down to −12 eV, or −17 for Y 4d. A shell may have gaps between its marks, so its centre is a mean and needn't be a level. Weight in a distant band can pull a mark far out, and the centre too.", "Densities of states are of both spins, and are converged to about 5%, except beside narrow peaks and in dips. Those at the Fermi level are averaged over about 0.1 eV, so beside a steep edge they take in its tail.", "The rest of the states lies in shells that aren't named, such as most elements' outer s, or in no orbital, as between the atoms. Most metals' empty p shells aren't projected on, so their neighbours' counts and shares take in part of that weight.", "The empty d shell of Ca is projected on for the shares, and not for the counts.", "The d shells of Ca and Y are wide enough to take in part of the neighbours' states, so their weight in the filled states and at the Fermi level can be too high.", "These states are calculated without spin–orbit coupling, which would split Au 5d."], "structure": {"cell": {"a": 8.224, "c": 3.817}, "sites": [["Ca", "2a", 0, 0, 0], ["Y", "4h", 0.1546, 0.6546, 0.5], ["Au", "4g", 0.3613, 0.8613, 0]], "relaxed_in": "r²SCAN", "starting_structure": "a calculated one from the Alexandria database"}, "values": {"filled_shells": {"Y 4d": {"electrons_per_atom": 2.2, "centre_eV": -2.08, "lower_mark_eV": -5.4, "upper_mark_eV": -0.2}, "Au 5d": {"electrons_per_atom": 9.6, "centre_eV": -5.06, "lower_mark_eV": -5.5, "upper_mark_eV": -4.5}}, "states_at_the_fermi_level_per_eV_per_atom": 0.97, "mean_states_per_eV_per_atom_in_ranges_from_the_fermi_level": {"−1.5 to 0 eV": 0.57, "−0.3 to 0 eV": 0.79, "0 to 0.3 eV": 0.97, "0 to 1.5 eV": 1.02}, "shares_at_the_fermi_level_percent": {"Y 4d": 57, "Ca 3d": 12, "Au 5d": 2, "the rest": 28}, "states_at_the_fermi_level_per_eV_per_atom_of_its_element": {"Ca 3d": 0.56, "Y 4d": 1.4, "Au 5d": 0.059}}, "ground_state": {"method": "r²SCAN", "program": "our DFT code", "energy_above_hull_meV_per_atom": 40, "magnetic_order": "none"}, "notes_on_the_results": {"notes": ["Within 1.5 eV of the Fermi level the density of states, per eV and atom and averaged over about 0.1 eV, is highest (1.50) at +1.20 eV. Within 1.5 eV of the Fermi level it is lowest (0.23) at −1.25 eV."]}, "run_times": {"this_property": ["Our DFT code, r²SCAN single point with density of states, 2 runs (10 atoms, 225 k-points, 1,088-point k-mesh for the density of states): 18 s each on 16 vCPUs (AMD EPYC).", "Of these, the runs added for the analysis of the shells (methods run: r²SCAN) used 4.8 vCPU-minutes.", "Of these, the runs added for the analysis of the Fermi level (methods run: r²SCAN) used 4.8 vCPU-minutes.", "A calculation may also rest on runs that weren't added for it."]}}